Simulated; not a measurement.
{"formula": "Mg4ZnSe5", "space_group": "R3m", "property": "point defect", "of": {"defect": "Zn on Mg's site", "site": ["Mg", "3a", 0, 0, 0.4011]}, "method": {"name": "HSE06 supercell at one k-point, with the atoms held where r²SCAN+rVV10 left them after a search in PBEsol, and corrected for its size", "program": "VASP 6.6.1, with our DFT code for the band gap and the permittivities, and pydefect 0.10.1 for the correction", "known_error": "This sort of defect wasn't checked systematically, but donors' levels deeper than 0.1 eV were 0.3 eV from measured ones on average, and anion vacancies' 0.5 eV."}, "notes": ["Charges from +2 to −2 were calculated, in a supercell of 70 atoms whose images lie 11.0 Å apart. There, at one mean-value k-point, away from Γ, VASP relaxed 19 defect structures with PBEsol, and then, with r²SCAN+rVV10, the best at each charge that the defect held. A relaxation stops, often at its first step in the second functional, once it is predicted to gain under 4 meV more in the first or 8 meV in the second, and that gain is counted. One that runs out of steps may have up to 50 meV left. The size correction (after Kumagai and Oba) uses a static permittivity of 7.0 to 7.3 by axis. Of three sites it is on the one that is lowest at a charge of 0, by 0.01 and 0.04 eV in PBEsol. Its other charges were started only there, and on another site its levels may differ. Of the four sites that Mg has, only three were calculated.", "VASP then ran HSE06 on one of the defect's structures and on the perfect cell, with the atoms held. Those are the states that were stable in r²SCAN or might become so, and the hybrid hasn't tested any other charge. The valence-band top is the perfect cell's highest level, moved by r²SCAN's step from its k-point to the true top, and the gap of 3.0 eV is HSE06's by our DFT code.", "An electron that might trap itself beside it wasn't sought. Only the nearest neighbours are listed, so longer bonds may be left out.", "The remaining notes are on the crystal's structure and ground state.", "The gap in r²SCAN+rVV10 is typically 20 to 30% too narrow, by our tests."], "caution": "Some of these results are doubtful; see the notes after them.", "values": {"host_band_gap_eV": 3.05, "stable_charges": [0], "transition_levels": []}, "structure": {"cell": {"a": 4.146, "c": 50.966}, "sites": [["Mg", "3a", 0, 0, 0], ["Mg", "3a", 0, 0, 0.1979], ["Mg", "3a", 0, 0, 0.4011], ["Mg", "3a", 0, 0, 0.5989], ["Zn", "3a", 0, 0, 0.7994], ["Se", "3a", 0, 0, 0.1475], ["Se", "3a", 0, 0, 0.3508], ["Se", "3a", 0, 0, 0.5486], ["Se", "3a", 0, 0, 0.7514], ["Se", "3a", 0, 0, 0.9497]], "relaxed_in": "r²SCAN+rVV10", "starting_structure": "a calculated one from the Alexandria database"}, "ground_state": {"method": "r²SCAN+rVV10", "program": "our DFT code", "energy_above_hull_meV_per_atom": 30, "magnetic_order": "none"}, "notes_on_the_results": {"notes": ["The defect is neutral at every Fermi level, with no level found in the gap. No positive state was found to be stable in the gap. No negative state was found to be stable in the gap.", "Counting from the valence-band top, the study from r²SCAN+rVV10's energies, in the same gap, has no level in the gap.", "At a charge of 0, it has 4 Se at 2.45 Å, where Mg had 4 Se at 2.55 Å.", "HSE06 often makes so wide a gap too narrow, by a few tenths of an eV or, in the widest, by over 2 eV, so levels may lie further from one edge or both than is given, and one just inside the true gap may be missed."]}, "run_times": {"this_property": ["Our DFT code, r²SCAN single point, 2 runs (10 atoms): 6 s (49 k-points) and 10 s (196 k-points) on 4 vCPUs (AMD EPYC 9R45).", "Our DFT code, r²SCAN single point with band energies, 3 runs (10 atoms): from 6 s (49 k-points, bands at 3 k-points) to 13 s (49 k-points, bands at 28 k-points) on 4 vCPUs, summing to 28 s.", "Our DFT code, HSE06 single point (10 atoms, 49 k-points): 31 s on 16 vCPUs (Intel Xeon).", "Our DFT code, r²SCAN DFPT Γ-point phonons, permittivity and Born charges with their ground state (10 atoms, 100 k-points, further k-points of its own for the field's response): 3.6 min on 4 vCPUs (Intel Xeon).", "pydefect, finite-size charge corrections, 17 runs: 1 to 3 s each on 4 vCPUs (AMD EPYC), summing to 39 s.", "Its runs, timed or not, include those on the perfect crystal, and the semilocal search for the defect's structures."]}}